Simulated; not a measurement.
{"formula": "AgHf2(PO4)3", "space_group": "R-3c", "property": "lattice thermal conductivity", "of": {"temperature_K": 600}, "method": {"name": "the phonons' Boltzmann equation with three-phonon, four-phonon and isotope scattering, and wave-like tunnelling between branches, on forces from r²SCAN", "program": "The DFT code, phono3py 4.13 and FourPhonon 1.3, with our own scripts for the force constants", "known_error": "In our tests near 300 K, some in PBEsol, crystals that were too anharmonic for this method or had imaginary modes came out at 0.3 to 4 times the measured value."}, "notes": ["The crystal is taken as perfectly ordered, and any mixing of its elements on one kind of site, as in a solid solution, would usually lower the conductivity, and greatly if their masses differ widely.", "Wavevectors q are in the reciprocal axes of the conventional cell.", "The values leave out spin–orbit coupling.", "The remaining notes are on the crystal's structure and ground state.", "r²SCAN puts Cu's and Ag's filled d levels too high, so such a compound's gap is typically 0.8 to 1.5 eV too narrow, and can close."], "caution": "Some of these results are doubtful; see the notes after them.", "structure": {"cell": {"a": 8.83, "c": 22.731}, "sites": [["Ag", "6b", 0, 0, 0], ["Hf", "12c", 0, 0, 0.1451], ["P", "18e", 0.2895, 0, 0.25], ["O", "36f", 0.0177, 0.2, 0.195], ["O", "36f", 0.0247, 0.195, 0.9121]], "relaxed_in": "r²SCAN", "starting_structure": "a calculated one from the Materials Cloud three-dimensional crystals database, as copied in the data set Massive Atomic Diversity"}, "values": {"conductivity_W_per_m_K": null}, "ground_state": {"method": "r²SCAN", "program": "dft", "energy_above_hull_meV_per_atom": 0, "magnetic_order": "none"}, "notes_on_the_results": {"notes": ["The conductivity isn't settled, since at 600 K the calculated widths of its phonons are on average 26.1% of their frequencies, counting none as over 100%, and we trust this perturbation theory only up to 8%. Without four-phonon scattering, whose calculated rates are unsure once they are so high, the mean width would be 12.1%. The fitted force constants give no imaginary phonon.", "The solution itself came to 0.80 W/(m K), as a mean over directions. That and the figures below may be far off, and count as no values. In our tests, crystals that were too anharmonic mostly came out at 0.4 to 0.9 times their measured conductivities, but CuI at 4 times. The force constants were fitted to the forces in 40 randomly displaced supercells, with Born charges found by perturbation theory with r²SCAN.", "By direction, the solution came to 0.81 W/(m K) in the plane of a and b, and 0.77 along c.", "The heat capacity is 2.53 MJ/(m³ K). In displacements as large as classical thermal motion's, the cubic forces are 18% of the harmonic ones. The strongest bonds set that figure, which says little of a loosely held atom. Over all the modes, most of which carry little heat, the phonons' widths are on average 26.1% of their frequencies, and would be 12.1% without four-phonon scattering. Four-phonon collisions make 41% of the scattering of those that carry the heat.", "Half of the heat is carried by phonons below 135 cm⁻¹, and nine tenths below 1149, in a spectrum that reaches 1245 and whose widest gap runs from 653 to 1010. Half is carried by free paths of over 0.28 nm, in modes that hold 5.1% of the heat capacity. Half is carried by phonons that are faster than 1.9 km/s, and half by those that live longer than 0.17 ps. These medians follow whichever modes still carry the heat, so more scattering can raise them.", "By frequency, in steps of 200 cm⁻¹ from zero, the shares of the heat are 64, 17, 5, 2, 0 and 9%, with 3% above 1200. By branch, counted from the lowest at each wavevector, the first 6 carry 1, 0, 0, 0, 7 and 9%, and the other 102 together 82%.", "These are the 8 modes with the largest shares of the heat on this mesh of 225 wavevectors, each with its number of equivalent wavevectors, its frequency, speed and lifetime, and their joint share: branch 7 at q = (0, 0, 1/3), ×2, 28 cm⁻¹, 5.6 km/s, 1.4 ps, 2.9%; branch 7 at q = (1/5, 0, 0), ×6, 57 cm⁻¹, 5.6 km/s, 0.23 ps, 2.8%; branch 6 at q = (1/5, 0, 0), ×6, 32 cm⁻¹, 3.0 km/s, 0.64 ps, 2.2%; branch 5 at q = (1/5, 0, 1/3), ×6, 33 cm⁻¹, 2.8 km/s, 0.70 ps, 1.7%; branch 6 at q = (1/5, 0, 1/3), ×6, 39 cm⁻¹, 3.4 km/s, 0.38 ps, 1.3%; branch 8 at q = (0, 1/5, 1/3), ×6, 64 cm⁻¹, 4.7 km/s, 0.17 ps, 1.1%; branch 11 at q = (1/5, 1/5, 2/3), ×12, 85 cm⁻¹, 3.4 km/s, 0.24 ps, 1.1%; branch 6 at q = (0, 1/5, 1/3), ×6, 31 cm⁻¹, 2.3 km/s, 0.60 ps, 1.0%. The modes nearest Γ also stand for the longer waves that the mesh misses, so their shares, and those of the lowest frequencies, depend on the mesh. The four-phonon rates are sampled at random, so the lifetime and share of a mode that is scattered mostly that way can be far off.", "It would be 16% higher without four-phonon scattering, the same with one isotope of each element, and the same by relaxation times. Tunnelling between modes gives 85% of it, or 0.68 W/(m K), which is left out of the shares of the heat above. In grains of 100 nm, whose walls scatter every phonon, it is 0.79 W/(m K), or 99% as much. Of the heat in those grains, tunnelling aside, half is carried below 136 cm⁻¹ and nine tenths below 1150, and the lowest three branches carry 1%. With the bulk crystal's tunnelling, the conductivity within such a grain is 0.81 W/(m K) along a, 0.81 along b and 0.77 along c. Tunnelling isn't calculated again for the mean values without four-phonon scattering, with one isotope of each element and in grains, but is held at 0.68 W/(m K).", "By the fitted force constants, the lowest optical mode at Γ is 19 cm⁻¹, moving the atoms mostly perpendicular to c, with 94% of its kinetic energy on Ag; and the lowest mode of the waves that double the cell, at q = (0, 1/2, 1), is 15 cm⁻¹, moving the atoms mostly perpendicular to c, with 98% of its kinetic energy on Ag. Under 40 cm⁻¹ the fit can be off by tens of cm⁻¹, and can hide a weak instability.", "At 600 K its phonons are strongly damped. Heat then also shifts their frequencies, which is left out, and can change the value by a third or more. The widths and the four-phonon share may be too high, and the conductivity too low, since the crystal has stiff bonds, with phonons up to 1245 cm⁻¹, and where such bonds swing, as in a molecular ion, this method can overstate four-phonon scattering.", "A separate calculation of its harmonic spectrum, by frozen waves, found no imaginary mode at its own wavevectors."]}, "run_times": {"this_property": ["Drawing of randomly displaced supercells: 3 s on 4 vCPUs (AMD EPYC).", "r²SCAN single point, 44 runs: from 11 s (108 atoms, 2 k-points) to 74 s (144 atoms, 2×2×2 k-mesh) on 16 vCPUs (AMD EPYC), summing to 22 min.", "r²SCAN DFPT permittivity and Born charges with their ground state (36 atoms, 25 k-points, further k-points of its own for the field's response): 40 s on 16 vCPUs (AMD EPYC).", "phono3py and FourPhonon, phonon Boltzmann transport with three-phonon scattering and randomly sampled four-phonon processes, after a fit of force constants to given forces (36 atoms, 225 three-phonon q-points): 7.1 min on 16 vCPUs (Intel Xeon).", "Together these used 7.9 vCPU-hours."]}}